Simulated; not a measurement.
{"formula": "Ni2Pd", "space_group": "Fd-3m", "property": "magnetic moments under pressure", "method": {"name": "r²SCAN, from cells of slightly less and more volume with the shape and atoms relaxed, at 0 K", "program": "dft", "known_error": "In our tests of r²SCAN on three strongly magnetic metals, the net moment's fall with pressure was within 12% of the measured one in two of them, but three times too small in YFe₂, and in 29 crystals whose d ln m/d ln V was 1 or more, another meta-GGA found no magnetic order in half, and typically differed by a factor of two in the rest."}, "notes": ["The remaining notes are on the crystal's structure and ground state.", "r²SCAN can give a metal moments that are too large, or that the real one lacks, and can choose the wrong order."], "caution": "Some of these results are doubtful; see the notes after them.", "values": {"log_moment_slope_with_log_volume": 0.53, "hydrostatic_bulk_modulus_GPa": 197}, "structure": {"origin_choice": 2, "cell": {"a": 6.624}, "sites": [["Ni", "16c", 0, 0, 0], ["Pd", "8b", 0.375, 0.375, 0.375]], "relaxed_in": "r²SCAN", "starting_structure": "a calculated one from the Alexandria database"}, "ground_state": {"method": "r²SCAN", "program": "dft", "energy_above_hull_meV_per_atom": 81, "magnetic_order": "ferromagnetic"}, "notes_on_the_results": {"notes": ["With 2% less and more volume (steps of 0.02 in ln V), and the shape and atoms relaxed, in the same magnetic order, the pressure changes by +4.14 and −3.72 GPa, which is a bulk modulus of 197 GPa.", "The integral of the spin density's size, which is 0.61 μB per atom, changes by −0.99% when squeezed and by +1.13% when stretched, so d ln m/d ln V is 0.53. The net moment changes by −0.010 and +0.013 μB per formula unit.", "Its elastic constants didn't settle whether the structure is mechanically stable, and these results are for it with its symmetry kept.", "The remaining notes are on the crystal's structure and ground state.", "Another structure of this formula, one from Alexandria in space group I4/mmm, lies 34 meV per atom below the crystal."]}, "run_times": {"this_property": ["r²SCAN relaxation in a fixed cell, 3 runs (6 atoms, 11×11×11 k-mesh, spin-polarised, 1 step): 5 to 11 s each on 16 vCPUs, summing to 22 s."]}}